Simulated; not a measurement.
{"formula": "GdWO4Br", "space_group": "P-1", "property": "magnetic ordering temperature, exchange couplings and magnons", "method": {"name": "r²SCAN fit to collinear orders' energies, with a classical Monte Carlo", "program": "The DFT code and UppASD 6.0.2", "known_error": "Our tests had too few crystals with such spins to give its error."}, "notes": ["These values belong to the calculated collinear order, which may well not be the real one, and another order would have others.", "The couplings are from the energies of collinear orders, with the relaxed crystal held. 14 runs were made, in cells of up to 56 atoms. The k-meshes have 12 to 20 points.", "The Curie–Weiss temperature is much rougher than an ordering temperature, and can have the wrong sign where couplings compete.", "A coupling's neighbours are the number of such pairs that an atom of its first site has, on average.", "With the same couplings, quantum spins S would have mean-field and Curie–Weiss temperatures (S + 1)/S times as large as these classical ones.", "The model leaves out the spins' dipolar energy, which matters where they order at a few kelvin.", "An element's sites are numbered as they come in the structure.", "The values leave out spin–orbit coupling.", "The remaining notes are on the crystal's structure and ground state.", "The gap in r²SCAN is typically 20 to 30% too narrow, by our tests.", "r²SCAN can choose the wrong magnetic order, or give one to a crystal that really has none."], "caution": "The crystal's structure or ground state is in some doubt; see the notes after the results.", "structure": {"cell": {"a": 6.968, "b": 7.311, "c": 11.032, "alpha": 104.19, "beta": 107.91, "gamma": 93.75}, "sites": [["Gd", "2i", 0.1185, 0.3432, 0.2332], ["Gd", "2i", 0.1573, 0.1157, 0.7318], ["W", "2i", 0.2274, 0.8147, 0.133], ["W", "2i", 0.2694, 0.5904, 0.6261], ["O", "2i", 0.099, 0.013, 0.1803], ["O", "2i", 0.1316, 0.6425, 0.1985], ["O", "2i", 0.1577, 0.7871, 0.7007], ["O", "2i", 0.1606, 0.7323, 0.9592], ["O", "2i", 0.164, 0.5065, 0.4503], ["O", "2i", 0.2231, 0.4081, 0.6981], ["O", "2i", 0.4654, 0.3488, 0.332], ["O", "2i", 0.5054, 0.1241, 0.7944], ["Br", "2i", 0.2395, 0.0004, 0.4799], ["Br", "2i", 0.313, 0.2841, 0.0201]], "relaxed_in": "r²SCAN", "starting_structure": "a calculated one from the Materials Project"}, "values": {"curie_temperature_K": null, "mean_field_temperature_K": null, "curie_weiss_temperature_K": -1.1, "model_keeps_the_order": null, "magnon_bandwidth_meV": null, "mean_spins_with_what_they_induce_μB": {"Gd1": 7.0, "Gd2": 7.0}, "chief_couplings": [{"pair": "Gd1–Gd2", "distance_Å": 3.92, "neighbours": 1, "spins": "opposed", "J_meV": -0.24}, {"pair": "Gd1–Gd2", "distance_Å": 5.47, "neighbours": 1, "spins": "opposed", "J_meV": -0.07}, {"pair": "Gd1–Gd2", "distance_Å": 6.06, "neighbours": 1, "spins": "opposed", "J_meV": -0.04}, {"pair": "Gd2–Gd2", "distance_Å": 4.71, "neighbours": 1, "spins": "parallel", "J_meV": 0.18}, {"pair": "Gd1–Gd1", "distance_Å": 5.95, "neighbours": 1, "spins": "parallel", "J_meV": -0.05}, {"pair": "Gd1–Gd1", "distance_Å": 5.95, "neighbours": 1, "spins": "parallel", "J_meV": -0.02}]}, "ground_state": {"method": "r²SCAN", "program": "dft", "energy_above_hull_meV_per_atom": 0, "magnetic_order": "ferrimagnetic", "kind_of_order_is_decided_in_this_method": false}, "notes_on_the_results": {"notes": ["They are fitted to E = −Σ J e·e over pairs of unit vectors, so a positive J favours parallel spins. There are 7 couplings, out to 6.1 Å, which take in those of longer bonds. Of the couplings, 1 is too small to tell from none, and taken as none. The fit has no separate term for one bond within that reach, at 6.06 Å, so its coupling is either missing or taken in by others. The fit misses the energies by 0.01 meV per spin, where those energies span 0.40 meV per spin.", "All of one atom's couplings add up to: Gd1 +0.28, Gd2 +0.53 meV. In such a sum each counts as positive where it favours this order. In the model, parallel spins lie 0.35 meV per spin above this order, with the structure held.", "Cooled in UppASD, the model ends in another collinear order, 0.01 meV per spin below this order. That gain is 4.5% of the cooled state's energy. In that state the Gd1–Gd1 pairs at 5.95 Å that are parallel in this order have a mean cosine of 0.00. The gain is under twice what the fit misses its own energies by, so it doesn't show which state is really lower.", "In a classical Monte Carlo (UppASD) the cooled state orders at 0.62 K, against 1.7 K in mean field. Since that state isn't the collinear order that was calculated, neither of its temperatures is given as a value.", "The remaining notes are on the crystal's structure and ground state.", "The magnetic order is undecided, since the lowest states are too close to rank with confidence. Its opposed Gd moments are equal, as in an antiferromagnet, and it counts as ferrimagnetic only because no symmetry relates their sites."]}, "run_times": {"this_property": ["r²SCAN single point, 14 runs (spin-polarised): from 15 s (28 atoms, 20 k-points) to 43 s (56 atoms, 12 k-points) on 16 vCPUs (AMD EPYC), summing to 7.1 min.", "UppASD, classical Heisenberg Monte Carlo temperature scan with the model's ground state (4 spins and 9 couplings per cell, supercells of some thousands of spins): 20 s on 16 vCPUs (AMD EPYC).", "Together these used 2.0 vCPU-hours."]}}